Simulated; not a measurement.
{"film": "RhAl", "face": "RhAl(110)", "precursor": "RhH(PF3)4", "co_reactants": ["Al(N(CH3)2)3", "H2"], "about": "A calculated cycle of thermal atomic layer deposition (ALD), in growth on one face of the film itself, so it says nothing of nucleation on another material. Its values are calculated, and use a measurement only where they say so. The precursor and the process may never have been tried, and volatility wasn't calculated. * marks an adsorbed species, (g) a gas and (s) a solid. Formulas show which atoms are joined, and no multiple bonds.", "caveat": "In rev-vdW-DF2's tests of this slab with Cl, CO and an adatom, a finer k-mesh than the energies' moved an energy of adsorption by up to 0.04 eV (2.3%), a wider cell (where the site was the same) by 0.009 eV (0.5%), and more held layers by 0.06 eV (3.7%), where the percentages are of those energies' mean size.", "series": ["Thermal ALD on RhAl(110) with Al(N(CH3)2)3 and then H2, in which the metal's precursor changes", "Thermal ALD on RhAl(110) from RhH(PF3)4, in which the co-reactant changes", "Thermal ALD from RhH(PF3)4 and Al(N(CH3)2)3 and then H2, in which the film or its face changes"], "conditions": "RhH(PF3)4 at 10 Pa for 2 s, then Al(N(CH3)2)3 at 100 Pa for 10 s, then H2 at 100 Pa for 10 s, each followed by 5 s in vacuum. Single Al(N(CH3)2)3 units are in equilibrium with larger molecules, which are taken to land as such units with no barrier.", "method": {"slab": "The slab was cut from the crystal at rev-vdW-DF2's lattice (a = 2.990 Å), and is 6.4 Å thick, with its lowest 50% of atoms held and Al and Rh outermost. In rev-vdW-DF2 it had the lowest surface energy of 8 endings of 5 low-index faces that aren't polar, each in its smallest cell, at chemical potentials midway between those of the film's equilibria with its two neighbouring solids.", "dft": "Plane-wave PAW DFT in our DFT code. Each adsorbed fragment and each step was calculated alone on a slab about 11 to 14 Å wide. Learned potentials proposed poses and paths, and rev-vdW-DF2 gave the structures and the adsorbates' harmonic vibrations. r²SCAN+rVV10, optB88-vdW and RPBE are single points on those. optB88-vdW is close kin to rev-vdW-DF2, so their agreement shows little. RPBE has no dispersion, and can leave a molecule unbound on those structures, which acts as a false barrier to its landing, so its kinetics means little for bulky precursors.", "network": "The steps were listed by rule: the loss of each ligand, the scissions of small fragments, chosen transfers of H and of ligands, and the ways to volatile products. A step outside that list may be faster. A metal complex or silane that any of our cycles doses is taken only in the pose in which it lands, even where a step makes it on the face. Some have a form that is lower by 0.2 to about 2 eV, so such a step can be far too slow. A larger ligand breaks down only by the one or two routes that a rough search with the learned potential PET-MAD found easiest, and takes H in one order. That choice matters: for one Ru precursor, adding other cycles' carbon fragments cut the growth 7 to 600 times, and the precursor's own deposition thousands of times. The co-reactant by itself runs on all this cycle's steps, which depend on the precursor's ligands, so its own deposit, and whether growth counts as self-limited, can differ greatly between cycles on one face.", "rates": "Harmonic transition-state theory, on the adsorbates' own modes less a saddle's lowest, with those under 50 cm⁻¹ raised to that, and ideal gases with their full entropy. There's no tunnelling, and equivalent paths count once. Diffusion and a molecule's landing in its adsorbed state are assumed to have no barrier. An atom joins or leaves a solid, with no barrier, as a bare adatom. On a flat face a lone one usually lies well above the solid, so the last ligand may leave more easily at a real step or island. A metal atom can also do so with one of the face's O, as at a kink, and in a further run with one halogen. Either can give etching, which may or may not be real. Where DFT's layers of a compound film's own elements, or of Al or Zn, gather into islands, atoms also pass straight between those and the solids, which can speed etching as well as growth, though a step's values are a lone adatom's. Other atoms first have to leave theirs.", "simulation": "Our own mean-field rate equations, with 15 sites a nm² and nothing fitted to measurements, ran from the clean face for up to 100 cycles. Residues can go on building up for thousands, so even a growth that isn't marked as still changing may later fall, or stop. By-products never return, one with a metal, Si or B but no C or H leaves no faster than its vapour pressure in that functional allows (where it isn't also a reactant, and the calculated solids and 100 Pa of O2 can make it up; RPBE's is often many powers of ten above the others', and can give false etching), and the face keeps its structure. In a cycle, residues stay on top and block the face, and a solid that their chemical potentials favour is only noted. The precursor was also run by itself, on the steps that all its cycles on this face share, and once more with its metal's carbides, nitrides, oxides and phosphides free to grow and one atomic layer of the film within reach. Any carbon of its own can also become graphite, with no barrier, in a third such run, and in no other. In those three its own O, and its N except on a nitride, are crowded as its other fragments are. No other solid has a surface of its own, so the model can miss the growth of an oxide that ends a real window. The cycles ended sooner only where they repeated exactly, or were very slow to integrate. Any others are marked as still changing if their deposit varied by over 5% plus 0.005 atoms a nm² in the last 30, unless they swing. A swing's mean can depend on the time steps. The metal and each calculated compound of the film's two elements can grow, with no barrier to nucleation or to mixing, though a bare metal atom reaches a compound only through its pure solid, and one atomic layer of the earlier film can react in each cycle, or in the whole of a reactant's run by itself. Many windows rest on that depth. Bare foreign adatoms that are under 1e-20 a site name no solid, unless the face also holds islands of them, or bare carbon chains.", "crowding": "A fragment's binding weakens as in DFT's layers of it, or of one with the same two or more atoms other than H, and steeply beyond the densest, which a small cell can make too sharp for a large ligand. Any other, and NH3, is raised by the layer's spreading pressure times its van der Waals footprint, and if it's volatile by at most its binding. Any attraction in DFT's layers is left out, unless single atoms gather into islands. A gas with a calculated vapour pressure counts as volatile above 1e-4 Pa, a sharp switch that can itself start or stop the growth. Only this cycle's own layers lend their curves, so another cycle on this face may crowd the same fragment differently. A molecule that may lie on top of the layer takes almost no room, so one that evaporates slowly can pile up past a layer. A metal complex's saddle is raised as its reactants are, and any other by the mean of its two sides. There are no hydrogen bonds between unlike species, so NH3 and H2O are hindered too much. In 5678 of our rev-vdW-DF2 calculations of a fragment or a saddle in a layer of another, made after this rule was chosen, the mean rise was 0.52 eV, and 0.80 eV by this rule, whose mean error was 0.50 eV (77% of the rises' mean size). 40% of those layers were of O, CO, Cl or F, and 75% on pure metals. A full layer can jam, since a step's products need their whole size in it, which can give a false lack of growth. Growth can be very sensitive to those sizes: making one residue 7% smaller cut one cycle's a hundredfold, and giving fragments that differ only in H their own sizes, in place of one, moved some onsets by over 200 K, in several functionals alike. The model also assumes that H crowds only H, that bare metal atoms crowd only each other, that a co-reactant's own O, N, halogen, Si, B, Al or Zn species crowd only each other (but for O beside a halide or oxide precursor), and that all the rest crowd each other. In DFT's layers those groups do crowd each other. The assumption stands in for a real layer's defects and for reactions on top of it, so the groups' amounts can add up to more than a real face holds. One further run has a single group. Where a layer was calculated in two cells, and its lone fragment binds more strongly in the wider one than in the narrower, that gain is left out, as is any smaller repulsion."}, "checks_against_measurements": ["This model missed our pass mark against published processes (70% of each outcome right, and temperatures within 50 K, better than guessing their median and 75% in order). So did an earlier version, whose cases guided its changes. It ran at its own doses, on flat faces, and is fitted to no case, but wasn't built blind to any. Growth counted, self-limited or not, at any temperature that the paper tried, unless one foreign solid stayed favoured. The figures are rev-vdW-DF2's. Its new cases are too few for a pass. Of 6 processes that grew the metal, it grew it in 3, but all of those are just old cases with one more dose. In 6 that grew an oxide or a nitride, it grew no metal, but nothing else either. For 7 precursors, its temperatures of decomposition were a mean 219 K from the published ones (42% of the absolute temperature; +162 K with its sign), or 120 K (23%; +40 K) if their carbon can become graphite, against 85 K for guessing their median. Many of the published ones are only upper bounds, and one is disputed. On the old cases, which are no test of the changes, it grew the metal in 19 of the 24 that did (RPBE in 4, and rev-vdW-DF2 in 2 if every adsorbate crowds every other), and wrongly in 3 of the 11 that didn't. It was off by 78 K (16%; +58 K) in 18 lowest reported temperatures of growth, against 47 K for guessing, and by 267 K (50%; +255 K) in 8 of decomposition, or 126 K (24%; +37 K) with graphite, against 86 K. Temperatures outside 50 to 650 °C count as those ends, and without graphite 9 of the 15 precursors didn't decompose below 650 °C. Most of the processes that grew the metal burn the ligands of Ru, Rh or Ir, and none confirms the model's growth from a chloride, or of a silicide or an aluminide.", "Against the tabulated enthalpies of 26 whole reactions of 12 precursors (halides, carbonyls and RuO₄), for each molecule of precursor, the mean absolute error was 1.57 eV (47% of the mean size) in rev-vdW-DF2, 1.59 (47%) in r²SCAN+rVV10, 1.94 (57%) in optB88-vdW and 1.76 (52%) in RPBE. Every one was too far uphill in every method, so the methods' spread doesn't show this error. VASP repeated three of them in all but RPBE, and was a further 0.05 to 0.36 eV uphill (2% to 13% of the error). In rev-vdW-DF2, 93 differences between them of over 0.3 eV (5.1 on average) were 15% off, and 95% had the right sign. So rev-vdW-DF2 missed our pass mark (0.5 eV and 15%). For 3 that burn two precursors' ligands, the mean absolute error was 5.53 eV (8.9% of the mean size) in rev-vdW-DF2, 4.46 (7.1%) in r²SCAN+rVV10, 5.67 (9.1%) in optB88-vdW and 4.88 (7.8%) in RPBE. So rev-vdW-DF2 missed our pass mark (the same).", "Against 15 barriers of small molecules on Ru, Rh, Ir and NiAl, derived from measurements (three are those of functionals that match molecular beams, one of them RPBE), the mean absolute error was 0.41 eV (46% of the mean size) in rev-vdW-DF2, 0.50 (55%) in r²SCAN+rVV10, 0.35 (39%) in optB88-vdW and 0.16 (18%) in RPBE. On average rev-vdW-DF2 put the 7 from the gas 0.56 eV (77%) too low, the 5 splittings on the surface 0.29 eV (31%) too low and the 3 recombinations 0.28 eV (22%) too high. In rev-vdW-DF2, 29 differences between them of over 0.2 eV (0.87 on average) were 58% off, and 86% had the right sign. So rev-vdW-DF2 missed our pass mark (0.2 eV and 25%, with differences under 50% off and 85% right in sign). RPBE met it. Trends between faces are barely tested. No measured case had a halogen, a precursor or a large ligand, or was on Mo or a silicide.", "Against 9 binding energies of H, O and small molecules on Ru, Rh and Ir, derived from measurements, the mean absolute error was 0.33 eV (29% of the mean size) in rev-vdW-DF2, 0.49 (43%) in r²SCAN+rVV10, 0.33 (29%) in optB88-vdW and 0.29 (25%) in RPBE. In rev-vdW-DF2, all of them were too strong. RPBE's error is mostly that of NH₃ and two alkanes, which it binds too weakly or not at all. In rev-vdW-DF2, 7 differences between them of over 0.2 eV (0.61 on average) were 25% off, and 100% had the right sign. So rev-vdW-DF2 missed our pass mark (0.2 eV and 25%, with differences under 50% off and 85% right in sign). Trends between faces are barely tested. No measured case had a halogen, a precursor or a large ligand, or was on Mo or a compound."], "this_network": {"fragments": 80, "steps": {"with a saddle": 115, "with no saddle on their lowest proposed path": 2, "with an estimated top": 3, "dropped, since a fragment of theirs falls apart by itself": 1}, "layers": 18}, "how_steps_are_given": "Each functional's list is the reaction energy and the barrier (electronic, in eV), and log10 of the rate constant per second at 200, 300 and 400 °C. All are for the bare face, and count from reactants that lie apart, so crowding changes them. A rate is the constant times each reactant's coverage, and a landing's is for one site at its dose's pressure. The bonds and the prefactor are rev-vdW-DF2's, and the prefactor goes with the electronic barrier at 300 °C. The lists of fastest steps rank only scissions, chosen transfers and desorption, and not additions or most other reverse steps, which may be faster.", "cycle": {"simulation": "rev-vdW-DF2's at 400 °C", "outcome": "the cycles deposit an excess of the co-reactant's metal, with solid AlP favoured; the co-reactant by itself, from the clean face, goes on depositing its own metal", "route": "A closed route for one unit of film, which doesn't run at any useful rate. It's pieced together from the commonest steps in any of that simulation's cycles, with a preference for taking up a co-reactant and for ordinary by-products. On balance this route takes up no H2.", "net": {"reaction": "RhH(PF3)4(g) + Al(N(CH3)2)3(g) → RhAl(s) + HN(CH3)2(g) + 4 PF3(g) + 2 CH3NCH2(g) + H2(g)", "electronic energy, and free energy at 200, 300 and 400 °C with each gas at 1 bar, in eV": {"rev-vdW-DF2": [2.88, -2.06, -2.97, -3.87], "r²SCAN+rVV10": [3.84, -1.09, -2.01, -2.91], "optB88-vdW": [3.04, -1.9, -2.81, -3.72], "RPBE": [1.79, -3.15, -4.06, -4.96]}, "agreement": "The functionals agree on the sign at 300 °C, where they differ by up to 2.05 eV, or 69% of its mean size.", "by_other_methods": {"about": "Enthalpy at 298 K, partly from measurement. The gases and the solid's free atoms are in each method, in Gaussians, with rev-vdW-DF2's vibrations. The atoms condense by their elements' measured enthalpies of sublimation (CRC Handbook, 2000), and a compound forms from its elements in rev-vdW-DF2. It has no spin–orbit coupling, whose lowering of a heavy atom would put deposition further downhill. No rate or simulation uses it. Against the tabulated enthalpies of 12 reductions of gaseous halides and oxides by H₂, the mean absolute error was 0.46 eV (20% of the mean size) in ωB97M-V, 0.55 (23%) in ωB97M(2) and 0.35 (15%) in CCSD(T). So ωB97M-V missed our pass mark (0.5 eV and 15%). On the 26 reactions by which the slabs' methods were checked, the mean absolute error was 0.72 eV (21% of the mean size) in ωB97M-V, 0.85 (25%) in ωB97M(2) and 0.32 (9.4%) in CCSD(T). On the 3 that burn ligands, the mean absolute error was 1.68 eV (2.7% of the mean size) in ωB97M-V, 1.68 (2.7%) in ωB97M(2) and 0.32 (2.1%) in CCSD(T) (on the 1 that gave a value). No scored case had Rh or Ir.", "enthalpy_at_25_°C_eV": {"CCSD(T)": 2.83, "ωB97M-V": 2.53, "ωB97M(2)": 3.12}}}, "doses": [{"dose": "RhH(PF3)4", "sum": "RhH(PF3)4(g) + Al* → RhAl(s) + 4 PF3(g) + 1/2 H2(g)", "steps": [{"step": "RhH(PF3)4(g) → RhH(PF3)4*", "rev-vdW-DF2": [-0.58, 0.0, 3.6, 3.5, 3.0], "r²SCAN+rVV10": [-0.72, 0.0, 3.6, 3.5, 3.5], "optB88-vdW": [-0.78, 0.0, 3.6, 3.5, 3.5], "RPBE": [0.34, 0.34, -5.3, -4.5, -3.8]}, {"step": "RhH(PF3)4* → Rh(PF3)4* + H*", "note": "In DFT further bonds parted beyond its top.", "rev-vdW-DF2": [-1.43, 0.23, 10.8, 11.1, 11.3], "r²SCAN+rVV10": [-1.75, 0.07, 12.5, 12.5, 12.5], "optB88-vdW": [-1.25, 0.27, 10.4, 10.8, 11.1], "RPBE": [-0.11, 0.84, 4.3, 5.7, 6.8], "bonds_at_the_saddle": "Rh–H 2.16 Å", "log10_prefactor": 13.1}, {"step": "Rh(PF3)4* → Rh(PF3)3* + PF3*", "rev-vdW-DF2": [-1.86, 0.06, 11.0, 11.2, 11.3], "r²SCAN+rVV10": [-2.03, 0.0, 11.8, 11.8, 11.8], "optB88-vdW": [-1.87, 0.01, 11.6, 11.7, 11.7], "RPBE": [-2.27, 0.0, 12.7, 12.5, 12.4], "bonds_at_the_saddle": "Rh–P 3.00 Å", "log10_prefactor": 11.7}, {"step": "Rh(PF3)3* → Rh(PF3)2* + PF3*", "rev-vdW-DF2": [-0.77, 0.57, 6.3, 7.4, 8.1], "r²SCAN+rVV10": [-0.8, 0.67, 5.3, 6.5, 7.4], "optB88-vdW": [-0.73, 0.57, 6.3, 7.3, 8.1], "RPBE": [-0.85, 0.62, 5.8, 7.0, 7.8], "bonds_at_the_saddle": "Rh–P 2.35 Å", "log10_prefactor": 12.4}, {"step": "Rh(PF3)2* → Rh(PF3)* + PF3*", "rev-vdW-DF2": [0.05, 0.62, 6.0, 7.1, 7.9], "r²SCAN+rVV10": [-0.02, 0.59, 6.3, 7.3, 8.1], "optB88-vdW": [0.08, 0.68, 5.3, 6.6, 7.4], "RPBE": [-0.01, 0.83, 3.8, 5.3, 6.3], "bonds_at_the_saddle": "Rh–P 2.85 Å", "log10_prefactor": 12.5}, {"step": "Rh(PF3)* → Rh* + PF3*", "rev-vdW-DF2": [0.05, 1.03, 1.5, 3.4, 4.7], "r²SCAN+rVV10": [-0.01, 0.97, 2.1, 3.9, 5.1], "optB88-vdW": [0.07, 1.04, 1.3, 3.2, 4.6], "RPBE": [0.07, 1.08, 0.8, 2.9, 4.3], "bonds_at_the_saddle": "Rh–P 3.48 Å", "log10_prefactor": 12.4}, {"step": "PF3* → PF3(g)", "times": "4", "rev-vdW-DF2": [1.74, 1.74, -1.0, 2.0, 4.1], "r²SCAN+rVV10": [2.14, 2.14, -5.3, -1.6, 1.1], "optB88-vdW": [1.7, 1.7, -0.6, 2.3, 4.4], "RPBE": [1.19, 1.19, 4.8, 6.8, 8.2], "log10_prefactor": 17.3}, {"step": "2 H* → H2*", "times": "1/2", "rev-vdW-DF2": [0.47, 0.48, 7.8, 8.9, 9.7], "r²SCAN+rVV10": [0.49, 0.49, 7.6, 8.8, 9.6], "optB88-vdW": [0.45, 0.48, 8.0, 9.1, 9.9], "RPBE": [0.43, 0.45, 8.3, 9.3, 10.0], "bonds_at_the_saddle": "H–H 1.18 Å", "log10_prefactor": 13.2}, {"step": "H2* → H2(g)", "times": "1/2", "rev-vdW-DF2": [0.52, 0.52, 9.4, 10.3, 10.9], "r²SCAN+rVV10": [0.71, 0.71, 7.3, 8.5, 9.4], "optB88-vdW": [0.41, 0.41, 10.5, 11.2, 11.6], "RPBE": [0.3, 0.3, 11.7, 12.1, 12.5], "log10_prefactor": 14.8}, {"step": "Rh* → Rh(s)", "reaction_energy_eV": {"rev-vdW-DF2": -1.04, "r²SCAN+rVV10": -1.07, "optB88-vdW": -0.93, "RPBE": -0.76}}, {"step": "Rh(s) + Al* → RhAl(s)", "reaction_energy_eV": {"rev-vdW-DF2": -1.54, "r²SCAN+rVV10": -1.76, "optB88-vdW": -1.51, "RPBE": -1.76}}]}, {"dose": "Al(N(CH3)2)3", "sum": "Al(N(CH3)2)3(g) → Al(N(CH3)2)* + 2 CH3NCH2(g) + H2(g)", "steps": [{"step": "Al(N(CH3)2)3(g) → Al(N(CH3)2)3*", "rev-vdW-DF2": [-2.69, 0.0, 1.7, 3.3, 4.4], "r²SCAN+rVV10": [-2.9, 0.0, 0.6, 2.4, 3.6], "optB88-vdW": [-2.85, 0.0, 1.0, 2.7, 3.9], "RPBE": [-0.83, 0.0, 4.8, 4.8, 4.7]}, {"step": "Al(N(CH3)2)3* → Al(N(CH3)2)2* + N(CH3)2*", "rev-vdW-DF2": [-0.05, 0.59, 7.1, 8.2, 8.9], "r²SCAN+rVV10": [-0.08, 0.61, 6.8, 8.0, 8.8], "optB88-vdW": [0.08, 0.61, 6.8, 7.9, 8.8], "RPBE": [0.06, 0.45, 8.5, 9.4, 10.0], "bonds_at_the_saddle": "Al–N 3.06 Å", "log10_prefactor": 13.3}, {"step": "Al(N(CH3)2)2* → Al(N(CH3)2)* + N(CH3)2*", "rev-vdW-DF2": [0.41, 0.77, 6.1, 7.5, 8.5], "r²SCAN+rVV10": [0.31, 0.7, 6.8, 8.1, 9.0], "optB88-vdW": [0.51, 0.82, 5.6, 7.0, 8.1], "RPBE": [0.2, 0.62, 7.7, 8.8, 9.6], "bonds_at_the_saddle": "Al–N 2.64 Å", "log10_prefactor": 14.3}, {"step": "N(CH3)2* → CH3NCH2* + H*", "times": "2", "rev-vdW-DF2": [-0.07, 0.59, 7.7, 8.6, 9.3], "r²SCAN+rVV10": [-0.07, 0.58, 7.8, 8.7, 9.3], "optB88-vdW": [0.02, 0.69, 6.6, 7.7, 8.5], "RPBE": [0.06, 0.69, 6.6, 7.7, 8.5], "bonds_at_the_saddle": "C–H 1.56 Å", "log10_prefactor": 13.8}, {"step": "CH3NCH2* → CH3NCH2(g)", "times": "2", "rev-vdW-DF2": [1.34, 1.34, 4.5, 6.8, 8.4], "r²SCAN+rVV10": [1.48, 1.48, 3.0, 5.6, 7.4], "optB88-vdW": [1.32, 1.32, 4.7, 7.0, 8.6], "RPBE": [0.33, 0.33, 13.0, 13.1, 13.1], "log10_prefactor": 18.5}, {"step": "2 H* → H2*", "values": "as above"}, {"step": "H2* → H2(g)", "values": "as above"}]}, {"dose": "H2", "sum": "Al(N(CH3)2)* + 1/2 H2(g) → Al* + HN(CH3)2(g)", "steps": [{"step": "H2(g) → H2*", "times": "1/2", "rev-vdW-DF2": [-0.52, 0.0, 5.8, 5.7, 5.7], "r²SCAN+rVV10": [-0.71, 0.0, 5.8, 5.7, 5.7], "optB88-vdW": [-0.41, 0.0, 5.8, 5.7, 5.7], "RPBE": [-0.3, 0.0, 5.8, 5.7, 5.7]}, {"step": "H2* → 2 H*", "times": "1/2", "rev-vdW-DF2": [-0.47, 0.01, 13.0, 13.1, 13.1], "r²SCAN+rVV10": [-0.49, 0.0, 13.0, 13.1, 13.1], "optB88-vdW": [-0.45, 0.03, 13.0, 13.1, 13.1], "RPBE": [-0.43, 0.02, 13.0, 13.1, 13.1], "bonds_at_the_saddle": "H–H 1.18 Å", "log10_prefactor": 13.2}, {"step": "Al(N(CH3)2)* + H* → Al* + HN(CH3)2*", "note": "Its top is the highest of several saddles.", "rev-vdW-DF2": [0.73, 1.17, -0.1, 2.1, 3.6], "r²SCAN+rVV10": [0.88, 1.31, -1.6, 0.8, 2.5], "optB88-vdW": [0.69, 1.19, -0.3, 1.9, 3.5], "RPBE": [1.07, 1.52, -3.8, -0.9, 1.0], "bonds_at_the_saddle": "Al–N 1.95 Å, N–H 1.48 Å", "log10_prefactor": 12.4}, {"step": "HN(CH3)2* → HN(CH3)2(g)", "rev-vdW-DF2": [1.11, 1.11, 5.9, 7.8, 9.0], "r²SCAN+rVV10": [1.21, 1.21, 4.9, 6.9, 8.3], "optB88-vdW": [1.18, 1.18, 5.3, 7.2, 8.6], "RPBE": [0.36, 0.36, 13.0, 13.1, 13.1], "log10_prefactor": 17.6}]}]}, "competing_reactions": {"fastest_steps_of_each_reactant_and_ligand": {"RhH(PF3)4*": [{"step": "RhH(PF3)4* → RhH(PF3)4(g)", "rev-vdW-DF2": [0.58, 0.58, 12.1, 13.0, 13.1], "r²SCAN+rVV10": [0.72, 0.72, 10.6, 11.8, 12.5], "optB88-vdW": [0.78, 0.78, 10.0, 11.2, 12.1], "RPBE": [-0.34, 0.0, 13.0, 13.1, 13.1], "log10_prefactor": 18.1}, {"step": "RhH(PF3)4* → Rh(PF3)4* + H*", "values": "as above"}, {"step": "RhH(PF3)4* + H* → Rh(PF3)4* + H2*", "rev-vdW-DF2": [-0.96, 0.71, 6.5, 7.7, 8.7], "r²SCAN+rVV10": [-1.26, 0.83, 5.2, 6.7, 7.7], "optB88-vdW": [-0.8, 0.67, 6.9, 8.1, 8.9], "RPBE": [0.31, 0.86, 4.8, 6.4, 7.5], "bonds_at_the_saddle": "Rh–H 2.33 Å, H–H 0.96 Å", "log10_prefactor": 14.0}], "Al(N(CH3)2)3*": [{"step": "Al(N(CH3)2)3* → Al(N(CH3)2)2* + N(CH3)2*", "values": "as above"}, {"step": "Al(N(CH3)2)3* → Al(N(CH3)2)3(g)", "rev-vdW-DF2": [2.69, 2.69, -9.0, -4.1, -0.7], "r²SCAN+rVV10": [2.9, 2.9, -11.2, -6.0, -2.3], "optB88-vdW": [2.85, 2.85, -10.7, -5.5, -1.9], "RPBE": [0.83, 0.83, 10.8, 12.2, 13.1], "log10_prefactor": 19.5}], "H2*": [{"step": "H2* → 2 H*", "values": "as above"}, {"step": "H2* → H2(g)", "values": "as above"}], "PF3*": [{"step": "PF3* → PF2* + F*", "rev-vdW-DF2": [-0.2, 0.94, 3.8, 5.5, 6.7], "r²SCAN+rVV10": [-0.13, 1.13, 1.7, 3.8, 5.2], "optB88-vdW": [-0.23, 0.86, 4.6, 6.1, 7.2], "RPBE": [-0.15, 1.02, 2.8, 4.7, 6.0], "bonds_at_the_saddle": "P–F 2.62 Å", "log10_prefactor": 13.7}, {"step": "PF3* → PF3(g)", "values": "as above"}], "N(CH3)2*": [{"step": "N(CH3)2* → CH3NCH2* + H*", "values": "as above"}]}, "the_precursor_alone": {"about": "One dose and purge of the precursor on the clean face at 400 °C, in rev-vdW-DF2's simulation.", "gases_given_off_less_taken_up_per_nm2": {"RhH(PF3)4(g)": -0.84, "AlF3(g)": 0.56, "H2(g)": 0.35, "HF(g)": 0.14, "PF3(g)": 0.1}, "left_on_each_nm2": {"P*": 3.2, "AlF3*": 2.2, "F*": 0.56, "Rh*": 0.51, "AlF2*": 0.36}, "one_of_its_routes": "4 RhAl(s) + RhH(PF3)4(g) → 5 Rh(s) + 4 AlF3* + 1/2 H2(g) + 4 P*", "steps": [{"step": "RhH(PF3)4(g) → RhH(PF3)4*", "values": "as above"}, {"step": "RhH(PF3)4* → Rh(PF3)4* + H*", "values": "as above"}, {"step": "Rh(PF3)4* → Rh(PF3)3* + PF3*", "values": "as above"}, {"step": "Rh(PF3)3* → Rh(PF3)2* + PF3*", "values": "as above"}, {"step": "Rh(PF3)2* → Rh(PF3)* + PF3*", "values": "as above"}, {"step": "Rh(PF3)* → Rh* + PF3*", "values": "as above"}, {"step": "PF3* → PF2* + F*", "times": "4", "values": "as above"}, {"step": "PF2* → PF* + F*", "times": "4", "rev-vdW-DF2": [0.05, 0.33, 9.8, 10.4, 10.8], "r²SCAN+rVV10": [0.24, 0.4, 9.0, 9.7, 10.3], "optB88-vdW": [-0.12, 0.26, 10.6, 11.0, 11.3], "RPBE": [0.16, 0.41, 8.9, 9.7, 10.2], "bonds_at_the_saddle": "F–P 2.68 Å", "log10_prefactor": 13.3}, {"step": "PF* → F* + P*", "times": "4", "note": "Its top isn't a converged saddle, but is held where a learned potential's was.", "rev-vdW-DF2": [-0.07, 10.2, 10.6, 10.9], "r²SCAN+rVV10": [-0.2, 0.21, 10.2, 10.6, 10.9], "optB88-vdW": [-0.15, 0.26, 9.8, 10.3, 10.6], "RPBE": [-0.15, 0.15, 10.9, 11.2, 11.4], "log10_prefactor": 12.5}, {"step": "2 H* → H2*", "times": "1/2", "values": "as above"}, {"step": "H2* → H2(g)", "times": "1/2", "values": "as above"}, {"step": "Rh* → Rh(s)", "values": "as above"}, {"step": "RhAl(s) → Rh(s) + Al*", "times": "4", "reaction_energy_eV": {"rev-vdW-DF2": 1.54, "r²SCAN+rVV10": 1.76, "optB88-vdW": 1.51, "RPBE": 1.76}}, {"step": "Al* + F* → AlF*", "times": "4", "rev-vdW-DF2": [-1.41, 0.15, 10.7, 11.0, 11.2], "r²SCAN+rVV10": [-1.53, 0.31, 9.0, 9.6, 10.0], "optB88-vdW": [-1.36, 0.13, 10.9, 11.1, 11.3], "RPBE": [-1.56, 0.17, 10.5, 10.8, 11.0], "bonds_at_the_saddle": "Al–F 2.39 Å", "log10_prefactor": 12.3}, {"step": "AlF* + F* → AlF2*", "times": "4", "rev-vdW-DF2": [-0.68, 0.17, 10.5, 10.8, 11.0], "r²SCAN+rVV10": [-0.71, 0.27, 9.4, 9.9, 10.3], "optB88-vdW": [-0.68, 0.15, 10.7, 10.9, 11.1], "RPBE": [-0.6, 0.19, 10.2, 10.6, 10.8], "bonds_at_the_saddle": "Al–F 2.54 Å", "log10_prefactor": 12.3}, {"step": "AlF2* + F* → AlF3*", "times": "4", "rev-vdW-DF2": [-0.57, 0.09, 11.2, 11.4, 11.5], "r²SCAN+rVV10": [-0.64, 0.08, 11.2, 11.4, 11.5], "optB88-vdW": [-0.59, 0.08, 11.3, 11.4, 11.5], "RPBE": [-0.5, 0.12, 10.8, 11.1, 11.2], "bonds_at_the_saddle": "Al–F 3.06 Å", "log10_prefactor": 12.1}]}, "by_thermodynamics": {"about": "Each reactant's most favourable overall reaction by itself or with the film, whatever its rate, among the calculated solids and this network's gases, by rev-vdW-DF2's free energy at 300 °C.", "RhH(PF3)4": {"reaction": "4 RhAl(s) + RhH(PF3)4(g) → 4 AlF3(s) + 2 Rh2P(s) + RhP2(s) + 1/2 H2(g)", "electronic energy, and free energy at 200, 300 and 400 °C with each gas at 1 bar, in eV": {"rev-vdW-DF2": [-17.43, -15.93, -15.61, -15.31], "r²SCAN+rVV10": [-18.99, -17.49, -17.17, -16.87], "optB88-vdW": [-18.78, -17.27, -16.96, -16.65], "RPBE": [-13.22, -11.72, -11.4, -11.1]}, "agreement": "The functionals agree on the sign at 300 °C, where they differ by up to 5.77 eV, or 38% of its mean size."}, "Al(N(CH3)2)3": {"reaction": "4 RhAl(s) + [Al(N(CH3)2)3]2(g) → 6 AlN(s) + 4 Rh(s) + 3 C(s) + 9 CH4(g)", "electronic energy, and free energy at 200, 300 and 400 °C with each gas at 1 bar, in eV": {"rev-vdW-DF2": [-10.12, -15.53, -16.48, -17.41], "r²SCAN+rVV10": [-10.77, -16.17, -17.12, -18.06], "optB88-vdW": [-11.02, -16.42, -17.38, -18.31], "RPBE": [-9.38, -14.78, -15.74, -16.67]}, "agreement": "The functionals agree on the sign at 300 °C, where they differ by up to 1.64 eV, or 10% of its mean size."}, "H2": "none"}, "decomposition_in_the_gas": {"method": "Single points in Gaussian bases in our DFT code, on PBE0-D3(BJ) structures, for the single steps that a search with the learned potential OrbMol-v2 found likeliest. Saddles have transition-state theory's rates, and bonds that break without one a ceiling, from rejoining at every collision. The rates are for 10 Pa of the vapour in 100 Pa of N2, and are forward ones alone, so less is lost where the products rejoin. Surfaces, chains and routes of several steps aren't counted, and can be far faster. Against 5 measured rates of silanes' and aluminium alkyls' eliminations at high pressure, the rates were off by a mean factor of 18.1 in ωB97M-V, 19.8 in PBE0-D3(BJ) and 86.0 in r²SCAN-D4. As free-energy barriers, in ωB97M-V, 8 differences between them of over 0.2 eV (0.68 on average) were 29% off, and 100% had the right sign. So ωB97M-V missed our pass mark (tenfold, with differences under 50% off and 85% right in sign). No transition metal's rate was checked, nor the slowing at low pressure. These rates aren't in the simulation.", "RhH(PF3)4": {"fastest_at_400_°C": "RhH(PF3)4 → RhH(PF3)3 + PF3", "log10 of a ceiling on the calculated channels' forward rate per second at 200, 300 and 400 °C": {"ωB97M-V": [5.9, 6.6, 6.8], "PBE0-D3(BJ)": [5.0, 6.5, 6.7], "r²SCAN-D4": [4.2, 6.3, 6.7], "ωB97M(2)": [4.5, 6.4, 6.7], "CCSD(T)": [5.4, 6.5, 6.7]}}, "Al(N(CH3)2)3": {"fastest_at_400_°C": "Al(N(CH3)2)3 → AlH(N(CH3)2)2 + CH3NCH2", "doubts": ["These are the rates of the route through single Al(N(CH3)2)3 alone, and neither the vapour's rate nor a ceiling on it: at 300 °C it's mostly oligomers, which may decompose far faster by themselves.", "Some of these results are doubtful; see the notes after them."], "log10 of the calculated channels' forward rate per second at 200, 300 and 400 °C": {"ωB97M-V": [-10.5, -5.0, -1.2], "PBE0-D3(BJ)": [-9.6, -4.3, -0.5], "r²SCAN-D4": [-8.3, -3.2, 0.4], "ωB97M(2)": [-10.5, -5.0, -1.2], "CCSD(T)": [-10.8, -5.3, -1.4]}, "notes_on_the_results": {"doubts": ["The splitting of Al2(N(CH3)2)6 isn't counted as decomposition. In ωB97M-V, under 0.1% of the formula units in 10 Pa are single Al(N(CH3)2)3 at 100 °C, and 16.8% at 400 °C. The total lacks their reactions with each other, and the oligomers' own channels."]}}, "H2": {"fastest_at_400_°C": "H2 → 2 H", "log10 of a ceiling on the calculated channels' forward rate per second at 200, 300 and 400 °C": {"ωB97M-V": [-39.8, -31.6, -25.8], "PBE0-D3(BJ)": [-38.0, -30.1, -24.5], "r²SCAN-D4": [-39.4, -31.3, -25.6], "ωB97M(2)": [-39.8, -31.6, -25.8], "CCSD(T)": [-40.2, -31.9, -26.1]}}}}, "simulated_growth": {"about": "Simulated every 25 °C. Growth is the metal's atoms a nm² in the last cycle, and counts from 0.15. It's unlimited, as in chemical vapour deposition, if it's over 30 or if a dose of the precursor by itself still deposits over a quarter as much after 200 to 1,900 s of it, on the shared steps, which lack any traps or routes that this cycle's add. That deposit may then still be changing, by tenfold or more. What one reactant deposits otherwise is named at about that share, and etching is a net loss of the metal. Such rates assume an endless supply of gas. Self-limited growth needn't be saturated, since the cycle may clear the residues that stop a reactant by itself. A window is where growth is self-limited, the metal's share of the deposit is within 9 at.% of the film's, the precursor doesn't go on depositing with its residues, and no foreign solid is named. One is named only if it's favoured at the end of every dose (in unlimited growth, of the precursor's), among the elements and the incomplete set of compounds, nearly all binary, that were calculated. The face also has to hold over one atom a nm² of each of its foreign elements, even if only in whole ligands, so a solid may be favoured within a window too. Of several, the one that gains most for each of its atoms is named, though another may be more stable. Where the cycles swing, and no solid passes that test in all of them, one that passes it in over half of them is named. Wherever growth passed those tests as self-limited, up to five cycles were also run with the precursor's dose 100 times as long, and likewise with that of any co-reactant with Al or Zn. The precursor's part of a deposit is its metal, and that co-reactant's is all the rest. Unless that part was then under 4.5 atoms a nm², or under 7.5 times the usual growth, whole runs followed with the dose 10 and 100 times as long, and one that swings gives its mean. A rise from one length to the next is steep if each usual dose's length adds over 0.15 atoms a nm², and over a quarter of the usual growth. Growth doesn't count as self-limited where that part passes 45 atoms a nm² (80 for the precursor on a metal, with a co-reactant of Si or B, or with one of Al or Zn where the precursor alone deposits under 0.15) with or after a steep rise, even if it then levels off. Where the hundredfold dose gave under 45, but over 13.5 and over 22.5 times the usual growth, a dose 1,000 times as long was run too, which counts only if its own rise is steep. All those runs start from the clean face, which a longer dose can poison sooner, so a rise can be missed. The amounts are given up to 400 °C, and not for the further runs. All four functionals put every checked deposition from a halide, a carbonyl or RuO4 too far uphill, by about half of its enthalpy's mean size, so a lack of growth, or etching, may be false even where they agree.", "doubt": "Any metal from the precursor by itself grows at this compound face's rates, though it would soon cover the face, so such growth may be false. AlF or AlF3 leaves as fast as its vapour pressure in the model allows at 375 °C in rev-vdW-DF2; 425 to 475 °C in r²SCAN+rVV10; 425 °C in optB88-vdW. That rate is an upper bound, and the pressure can be several powers of ten off, so any etching, onset or end of growth there is unsure.", "rev-vdW-DF2": {"outcomes": {"50 to 75 °C": "no growth of RhAl, with solid AlF3 favoured", "100 to 150 °C": "no growth of RhAl, with solid AlN favoured", "175 °C": "no growth of RhAl, with solid AlP favoured", "200 to 250 °C": "the cycles deposit an excess of the co-reactant's metal, with solid AlP favoured", "275 to 300 °C": "no growth of RhAl, with solid AlP favoured", "325 °C": "no growth of RhAl, with solid AlP favoured; the co-reactant by itself, from the clean face, goes on depositing its own metal", "350 to 575 °C": "the cycles deposit an excess of the co-reactant's metal, with solid AlP favoured; the co-reactant by itself, from the clean face, goes on depositing its own metal", "600 to 650 °C": "growth, off the film's composition, with solid AlP favoured; the co-reactant by itself, from the clean face, goes on depositing its own metal"}, "°C": [100, 150, 200, 250, 300, 350, 400], "Rh in a cycle": [0, 0, 0, 0.0086, 0.014, 0.023, 0.035], "Al in a cycle": [0, 0, 1.1, 1.1, 0.75, 1.3, 3.1], "Rh from the precursor alone": [0, 0, 0.013, 0.029, 0.03, 0.028, 0.028], "atoms from Al(N(CH3)2)3 alone, in one dose after a long exposure of the clean face": [0, 0, 0, 0.0083, 0.05, 0.55, 3.9], "still_changing_in_the_last_cycle": "50, 150 to 175 and 225 to 350 °C", "at_325_°C_where_the_cycles_give_no_growth": {"left_on_each_nm2": {"Al*": 16, "P*": 7.9, "AlF*": 5.7, "AlH*": 0.37}, "most_limiting_step": "RhH(PF3)4* → Rh(PF3)4* + H*, in the dose and purge of RhH(PF3)4. Its barrier on the bare face is 0.23 eV. Made ten times faster both ways, it raises the growth a few cycles later from 0.018 to 0.14, the most of 37 tried that pile up no residue. Over the last 20 of 200 more cycles the mean growth is 0.14 with that haste, and 0.018 without."}}, "r²SCAN+rVV10": {"outcomes": {"50 to 75 °C": "no growth of RhAl, with solid Rh2P favoured", "100 °C": "no growth of RhAl, with solid AlF3 favoured", "125 °C": "no growth of RhAl, with solid AlN favoured", "150 °C": "no growth of RhAl, with solid AlF3 favoured", "175 °C": "no growth of RhAl, with solid Rh2P favoured", "200 °C": "unlimited growth, off the film's composition, with solid Rh2P favoured", "225 °C": "unlimited growth, with solid C favoured", "250 to 375 °C": "unlimited growth, with solid AlF3 favoured", "400 °C": "unlimited growth, with solid AlF3 favoured; the co-reactant by itself, from the clean face, goes on depositing its own metal", "425 °C": "unlimited growth, with solid AlP favoured; the co-reactant by itself, from the clean face, goes on depositing its own metal", "450 °C": "unlimited growth, off the film's composition, with solid AlP favoured; a dose converts or removes nearly all of the main solid within reach, so the amounts may depend on that assumed depth; the co-reactant by itself, from the clean face, goes on depositing its own metal", "475 to 550 °C": "unlimited growth, off the film's composition, with solid AlP favoured; the co-reactant by itself, from the clean face, goes on depositing its own metal; the precursor by itself deposits more if its residues can form Rh2P", "575 to 650 °C": "growth, off the film's composition, with solid AlP favoured; the co-reactant by itself, from the clean face, goes on depositing its own metal; the precursor by itself deposits more if its residues can form Rh2P"}, "°C": [100, 150, 200, 250, 300, 350, 400], "Rh in a cycle": [0.1, 0.14, 0.16, 0.2, 0.24, 0.29, 0.35], "Al in a cycle": [0.1, 0.14, 0.0053, 0.2, 0.24, 0.3, 0.35], "Rh from the precursor alone": [0.1, 0.12, 0.18, 0.27, 0.36, 0.33, 0.33], "atoms from Al(N(CH3)2)3 alone, in one dose after a long exposure of the clean face": [0, 0, 0, 0, 0.0086, 0.032, 0.31], "still_changing_in_the_last_cycle": "300 °C", "earlier_cycles_that_did_grow_where_the_last_doesn't,_if_ten_or_more": {"175 °C": 41}, "where_the_layer_swings_from_cycle_to_cycle_so_that_the_last_ones'_mean_is_given": "325 to 450 °C", "at_175_°C_where_the_cycles_give_no_growth": {"left_on_each_nm2": {"AlF*": 8.8, "P*": 8.0, "H*": 0.092, "Rh*": 0.073}, "most_limiting_step": "RhH(PF3)4* → Rh(PF3)4* + H*, in the dose and purge of RhH(PF3)4. Its barrier on the bare face is 0.07 eV. Made ten times faster both ways, it raises the growth a few cycles later from 0.14 to 0.45, the most of 13 tried that pile up no residue. Over the last 20 of 200 more cycles the mean growth is 0.45 with that haste, and 0.14 without."}}, "optB88-vdW": {"outcomes": {"50 °C": "no growth of RhAl, with solid Rh2P favoured", "75 °C": "no growth of RhAl", "100 to 200 °C": "no growth of RhAl, with solid AlN favoured", "225 to 325 °C": "no growth of RhAl, with solid AlP favoured", "350 to 450 °C": "the cycles deposit an excess of the co-reactant's metal, with solid AlP favoured; the co-reactant by itself, from the clean face, goes on depositing its own metal", "475 to 500 °C": "the cycles deposit an excess of the co-reactant's metal, with solid AlP favoured", "525 to 550 °C": "growth, off the film's composition, with solid AlP favoured; the deposit rises steeply with a longer dose of Al(N(CH3)2)3, to several layers", "575 to 650 °C": "growth, off the film's composition, with solid AlP favoured; the co-reactant by itself, from the clean face, goes on depositing its own metal"}, "°C": [100, 150, 200, 250, 300, 350, 400], "Rh in a cycle": [0.0055, 0, 0, 0.0092, 0.017, 0.027, 0.044], "Al in a cycle": [0.0055, 0.023, 0.64, 0.58, 0.17, 1.4, 2.7], "Rh from the precursor alone": [0, 0, 0.0078, 0.019, 0.035, 0.054, 0.03], "atoms from Al(N(CH3)2)3 alone, in one dose after a long exposure of the clean face": [0, 0, 0, 0.023, 0.0092, 0.23, 1.6], "still_changing_in_the_last_cycle": "50 and 125 to 325 °C", "at_325_°C_where_the_cycles_give_no_growth": {"left_on_each_nm2": {"Al*": 16, "P*": 7.9, "AlF*": 4.0, "AlH*": 2.3}, "most_limiting_step": "RhH(PF3)4* → Rh(PF3)4* + H*, in the dose and purge of RhH(PF3)4. Its barrier on the bare face is 0.27 eV. Made ten times faster both ways, it raises the growth a few cycles later from 0.021 to 0.11, the most of 36 tried that pile up no residue. Over the last 20 of 200 more cycles the mean growth is 0.11 with that haste, and 0.021 without."}}, "RPBE": {"outcomes": {"50 to 300 °C": "no growth of RhAl", "325 °C": "no growth of RhAl, with solid C favoured", "350 to 375 °C": "no growth of RhAl, with solid Al4C3 favoured", "400 °C": "the cycles deposit an excess of the co-reactant's metal, with solid Al4C3 favoured", "425 to 650 °C": "the cycles deposit an excess of the co-reactant's metal"}, "°C": [100, 150, 200, 250, 300, 350, 400], "Rh in a cycle": [0, 0, 0, 0, 0, 0, 0], "Al in a cycle": [0, 0, 0, 0, 0.022, 0.4, 1.1], "Rh from the precursor alone": [0, 0, 0, 0, 0, 0, 0], "still_changing_in_the_last_cycle": "300 to 325 °C", "at_375_°C_where_the_cycles_give_no_growth": {"left_on_each_nm2": {"Al*": 16, "Al(N(CH3)2)*": 2.1}}}, "rev-vdW-DF2, if every adsorbate crowds every other": {"50 to 125 °C": "no growth of RhAl, with solid Rh2P favoured", "150 °C": "no growth of RhAl, with solid AlP favoured", "175 °C": "no growth of RhAl, with solid AlN favoured", "200 to 225 °C": "no growth of RhAl", "250 to 300 °C": "no growth of RhAl, with solid AlN favoured", "325 to 650 °C": "no growth of RhAl"}}, "one_simulated_cycle": {"about": "Cycle 84 of rev-vdW-DF2's simulation at 400 °C, on each nm². Only the largest amounts are given.", "doses": [{"dose": "RhH(PF3)4", "gases_given_off_less_taken_up": {"H2(g)": 0.26, "PF3(g)": 0.099, "RhH(PF3)4(g)": -0.035}, "left_after_its_purge": {"Al*": 16, "P*": 8.0, "AlH*": 1.2, "AlF*": 0.32}, "change_in_solids": {"Al(s)": 0.23}}, {"dose": "Al(N(CH3)2)3", "gases_given_off_less_taken_up": {"CH3NCH2(g)": 4.4, "H2(g)": 3.6, "Al(N(CH3)2)3(g)": -2.5, "HN(CH3)2(g)": 0.51, "HCN(g)": 0.51, "[Al(N(CH3)2)3]2(g)": -0.38, "C2H2(g)": 0.2}, "left_after_its_purge": {"Al*": 16, "P*": 8.0, "Al(N(CH3)2)*": 4.3, "AlF*": 0.21, "C2*": 0.059}, "change_in_solids": {"Al(s)": 0.12}}, {"dose": "H2", "gases_given_off_less_taken_up": {"HN(CH3)2(g)": 4.3, "H2(g)": -3.1, "PH3(g)": 0.04, "C2H2(g)": 0.038, "CH3NCH2(g)": 0.036, "C2H4(g)": 0.02, "AlF(g)": 0.012}, "left_after_its_purge": {"Al*": 16, "P*": 7.9, "AlH*": 1.7, "AlF*": 0.2}, "change_in_solids": {"Al(s)": 2.6}}]}, "simulated_window_up_to_400_°C": {"rev-vdW-DF2": "none", "r²SCAN+rVV10": "none", "optB88-vdW": "none", "RPBE": "none", "agreement": "No functional has one.", "rev-vdW-DF2, if every adsorbate crowds every other": "none"}}